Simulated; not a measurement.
{"title": "Selective deposition: binding and first reactions of SiMe₃(NMe₂) [(dimethylamino)trimethylsilane] on α-cristobalite SiO₂(101) with 4.9 OCH₃ per nm²", "notation": "A star marks what is bound to the surface. Me is methyl and NMe₂ is dimethylamido.", "series": [{"series": "Selective deposition: SiMe₃(NMe₂) [(dimethylamino)trimethylsilane] on each surface", "what_changes": "the surface"}, {"series": "Selective deposition: each inhibitor on α-cristobalite SiO₂(101) with 4.9 OCH₃ per nm²", "what_changes": "the inhibitor"}], "method": {"slab": "The slab was cut from the bulk crystal, with two sheets of tetrahedra. Its lowest layers are held at the bulk's places, and their cut bonds are capped with H. Its top was annealed with the learned potential PET-MAD-S 1.6, and r²SCAN+rVV10 then chose among several forms. For this record DFT relaxed all but the 40 held atoms of the slab's 136 (Si₃₂C₈H₃₂O₆₄), in a periodic cell of 12.86 by 12.86 Å at 99° (1.63 nm²) that is 30 Å high.", "dft": "Plane-wave PAW DFT, with a cutoff of 540 eV (around which the plane waves fade out), the Γ point alone, Gaussian smearing of 0.01 eV and a dipole correction. Each gas is one molecule in a box, at the same cutoff. Structures were converged on r²SCAN+rVV10's own forces, to 0.03 eV/Å unless a doubt says otherwise, by our optimiser, in which a learned potential only chooses the next point. Each energy is then a single point with a search for lower electronic states, magnetic ones included. The values in HSE06-D3(BJ), optB88-vdW, rev-vdW-DF2 and ωB97M-V are such single points on r²SCAN+rVV10's structures, and not those methods' own minima or saddles.", "search_for_poses": "Poses of the whole molecule were proposed by the learned potential PET-MAD-S 1.6.0 and another learned potential, from 240 starts and by brief heating. DFT relaxed 6 of the lowest. The bound state is the lowest that stayed whole, of those and of the reactions' own starts, and a lower one may exist.", "search_for_reactions": "The sorts of reaction were chosen by rule, from the molecule's groups and the face's sites. Each was searched with the potential PET-MAD (PET-MAD-S 1.6, learned from r²SCAN without spin), with D3(BJ) added, from many docked starts at a few sites of each kind and from the lowest poses, by climbing from half-made bonds and by driving them. A second search with a learned potential proposed further paths. DFT followed the likeliest paths of the likeliest sorts, going by their tops and by how firmly their products are held. A product is its own path's, and a lower one may lie at another site. A saddle has a negative curvature in DFT, and was followed down on both sides. No barrier was searched for between the gas, the bound state and a path's own start. A lower path, or another reaction altogether, may exist.", "warnings": "The optimiser's points go through the program's interface for dynamics, which can warn of a trajectory's energy whenever the search jumps to an unrelated structure. A real change of electronic state at a given structure shows against its single point, and is then listed as a doubt.", "states": "All of these are r²SCAN+rVV10's, unless a key names another method. An atom's number is its place in the cell, and a bonded neighbour is any atom within about 1.3 times the sum of the covalent radii, which at a saddle can be a mere contact. Energies count from the surface before the step, with any arriving gas far away. An imaginary wavenumber is from DFT's curvature along a direction that the optimiser's model gave, so its size is a lower limit. A slab's gap and edges are those of the whole thin slab at its k-points, surface states and underside included, so they aren't the material's own. Where a molecule has no bound empty level, its LUMO is a state of its box. The dipole is the whole cell's, and is positive where its positive end is on top. Lists of vibrations hold the other atoms still, and so can give a smaller imaginary one. Positions are those of the molecule and the atoms that hold it, with the vacuum along +z."}, "known_errors": ["This method's transition states missed our check against measurements: r²SCAN+rVV10 put 18 of 19, mostly of small molecules on silicon and metals, lower against the gas than experiments do, and was off by 0.38 eV on average (76% of their mean size, or 3.7 decades in a rate at 250 °C), and rev-vdW-DF2 by 0.30 eV (59%). A second check judged r²SCAN+rVV10's mean errors by pass marks that we fixed beforehand. Its measurements are mostly of small molecules, and its desorptions mostly of weakly bound ones, near 200 K. The 55 free-energy barriers to desorption from metals were 22% off, mostly too high, which passes, but is no better than guessing one value for all (rev-vdW-DF2 was 30% off, mostly too low, and misses). Without Au and Ag r²SCAN+rVV10's error is 32%, which would miss. The 31 on bare oxides and graphite were 18% off, which passes (rev-vdW-DF2 was 29% off, and misses). The 20 prefactors of desorption were 1.5 decades off, mostly too high, which only just passes, but is no better than guessing one value for all. The 16 free-energy barriers to a first reaction on metals were 26% off, mostly too low, which misses (rev-vdW-DF2 was 26% off, mostly too low, and misses). The 14 free-energy barriers to a layer's decomposition on metals were 51% off, mostly too high, which misses, and is no better than guessing one value for all (rev-vdW-DF2 was 50% off, and misses). The worst was four times too high, in a perfect layer that left its fragments no free site, and 3 more layers gave no value. The 10 chances that a precursor reacts at a collision were 4.2 decades off, too high in 8, which misses, and is no better than guessing one value for all (rev-vdW-DF2 was 4.0 decades off, too high in 8, and misses). About half of those references are our estimates from the dose that saturates a face, whereas the calculation is for its best site. The 12 chances that H₂ or CH₄ reacts at a collision with a metal were 1.6 decades off, too high in 12, which passes (rev-vdW-DF2 was 1.0 decades off, too high in 10, and passes). The 43 full layers' densities were 27% off, which misses. On metals the outcome was right for 42 of 43 molecules that react on heating, and 18 of 27 that leave whole, which misses. Another 5 of its slowest cases hadn't ended. No rate was checked for a precursor of Mo, Ru or Hf, on a native oxide, or for any precursor on a layer.", "In r²SCAN+rVV10, 39 bound states moved by 0.02 eV on average (1% of the binding), and by 0.2 eV at most. The tops of 34 fastest reactions moved by 0.11 eV (11% of the barrier): four were lower by 0.1 to 0.5 eV, and three were higher, the worst by 0.8 and 1.2 eV. Once a slower reaction's top fell by 0.5 eV, which made it the fastest. Both searches share their potentials and their rules for sites, so they can miss the same path.", "Outside the rates, energies are electronic ones, extrapolated to no smearing, with no zero-point, thermal or entropy terms and no spin–orbit coupling. They hold for this slab and coverage, and the slab's size wasn't varied for this case.", "The face is one ideal slab, without steps, defects or impurities other than any that its description names, and it carries one such molecule in each cell.", "These are calculated steps on ideal slabs, and no forecast of whether or where a film grows, even where the methods agree. A rule that we built on such steps called 22 of 50 published cases of selective deposition rightly (44%), where always saying “no selectivity” gets 25."], "doubts": ["Some of these results are doubtful; see the notes after them."], "binding": {"value": {"quantity": "adsorption energy, which is negative where it binds. With its sign turned it's the barrier to desorption, if none lies in the way of adsorption", "eV": {"r²SCAN+rVV10": -0.48, "HSE06-D3(BJ)": -0.49, "optB88-vdW": -0.64, "rev-vdW-DF2": -0.38, "ωB97M-V": -0.54}, "agreement": "The slab's 5 methods with dispersion agree on the sign, and span 0.26 eV, or 54% of r²SCAN+rVV10's value."}, "relaxed_poses_above_the_lowest_in_r²SCAN+rVV10_eV": "0.00 (it reacted), 0.01 (it reacted), 1.16, 1.18, 1.19, 1.19. These are the relaxations' own energies, before any search for a lower magnetic state.", "held_by": "no bond or hydrogen bond, going by distances", "shortest_distances_Å": {"its C to the face's H": 2.56}, "states": {"the surface alone": {"bonded_neighbours_Å": {"H116": "C101 1.09"}, "bader_charges_e": {"H116": 0.0}, "gap_eV": {"r²SCAN+rVV10": 6.26, "HSE06-D3(BJ)": 7.03}, "band_edges_from_the_vacuum_eV": {"r²SCAN+rVV10": {"highest_filled": -6.72, "lowest_empty": -0.47}, "HSE06-D3(BJ)": {"highest_filled": -7.58, "lowest_empty": -0.55}}, "dipole_e_Å": 0.75}, "the free molecule": {"bonded_neighbours_Å": {"Si137": "N151 1.73, C138 1.87, C142 1.87, C146 1.88", "N151": "C150 1.45, C152 1.45, Si137 1.73", "C152": "H156 1.09, H158 1.10, H157 1.10, N151 1.45"}, "bader_charges_e": {"Si137": 3.02, "N151": -1.51, "C152": 0.4}, "homo_lumo_gap_eV": {"r²SCAN+rVV10": 4.76, "HSE06-D3(BJ)": 5.12}}, "the bound molecule": {"bonded_neighbours_Å": {"H116": "C101 1.09", "Si137": "N151 1.73, C138 1.87, C142 1.87, C146 1.88", "N151": "C150 1.44, C152 1.45, Si137 1.73", "C152": "H156 1.09, H157 1.10, H158 1.10, N151 1.45"}, "bader_charges_e": {"H116": 0.04, "Si137": 3.02, "N151": -1.53, "C152": 0.38, "sum over the atoms from the gas": 0.02}, "gap_eV": {"r²SCAN+rVV10": 4.08, "HSE06-D3(BJ)": 4.64}, "dipole_e_Å": 0.57}}, "vibrations": {"method": "r²SCAN+rVV10, harmonic, with imaginary wavenumbers written as negative", "moving_atoms": "C5H15NSi", "zero_point_energy_less_the_reactants_eV": 0.04, "wavenumbers_per_cm": [3102, 3100, 3098, 3096, 3094, 3093, 3090, 3079, 3017, 3011, 3011, 3003, 2971, 2963, 2915, 1520, 1498, 1476, 1470, 1465, 1462, 1453, 1451, 1449, 1444, 1438, 1436, 1308, 1273, 1266, 1262, 1193, 1166, 1122, 1088, 1005, 866, 852, 842, 761, 754, 683, 679, 676, 664, 580, 369, 334, 308, 274, 245, 243, 240, 216, 206, 194, 185, 181, 154, 90, 70, 59, 54, 45, 30, 24]}, "positions_Å": "C101 5.91 7.22 14.97; H116 5.20 6.70 15.62; Si137 2.46 7.13 17.44; C138 2.67 7.02 19.29; H139 3.72 6.88 19.58; H140 2.34 7.95 19.75; H141 2.09 6.21 19.74; C142 3.36 8.64 16.81; H143 4.39 8.65 17.19; H144 2.87 9.56 17.15; H145 3.43 8.68 15.72; C146 0.63 7.31 17.04; H147 0.45 7.25 15.96; H148 0.24 8.27 17.40; H149 0.05 6.51 17.50; C150 3.37 4.46 17.41; N151 3.14 5.71 16.72; C152 2.97 5.51 15.29; H153 3.49 4.63 18.48; H154 4.28 3.98 17.04; H155 2.54 3.74 17.26; H156 2.79 6.46 14.78; H157 2.12 4.85 15.06; H158 3.86 5.05 14.85"}, "reactions": [{"sort": "a swap of its NMe₂ for the face's OMe", "equation": "OMe* + SiMe₃(NMe₂) → NMe₂* + SiMe₃(OMe)", "reacting_bonds": {"where_the_path's_search_began": "in place of an O atom bonded to one C and one Si", "bonds_to_form": ["Si137–O119", "N151–Si83"], "bonds_to_break": ["O119–Si83", "Si137–N151"]}, "outcome": "One saddle was found on the path.", "clusters": "A value “on a cluster” is the slab's in ωB97M-V, plus the named method's less ωB97M-V's on C6H21NO4Si2, which is cut from each structure around the reacting atoms, with H on its 3 cut bonds. A gas is its own cluster. Those runs are the DFT code's, all-electron and scalar-relativistic, with the functionals in x2c-TZVPPall with added diffuse functions, and with no counterpoise correction. CCSD(T) is on restricted Hartree–Fock orbitals, with a frozen core and frozen natural orbitals, in x2c-TZVPPall, and MP2 adds the step to x2c-QZVPPall with diffuse functions, without extrapolating. Whatever the cluster leaves out, such as most of a molecule's binding by dispersion, stays the hybrid's. As a test of the cut, the change from r²SCAN+rVV10 to ωB97M-V in the barrier differs by 0.07 eV between cluster and slab, or 5% of that value.", "values": [{"quantity": "barrier, from the bound molecule to the highest saddle", "eV": {"r²SCAN+rVV10": 1.72, "HSE06-D3(BJ)": 1.91, "optB88-vdW": 1.83, "rev-vdW-DF2": 1.84, "ωB97M-V": 1.64}, "agreement": "The slab's 5 methods with dispersion span 0.27 eV, or 16% of r²SCAN+rVV10's value."}, {"quantity": "energy of the highest saddle, from the reactants apart", "eV": {"r²SCAN+rVV10": 1.23, "CCSD(T) on a cluster": 1.19, "HSE06-D3(BJ)": 1.42, "optB88-vdW": 1.19, "rev-vdW-DF2": 1.47, "ωB97M-V": 1.09}, "agreement": "The slab's 5 methods with dispersion agree on the sign, and span 0.38 eV, or 31% of r²SCAN+rVV10's value."}, {"quantity": "reaction energy with all the products on the surface, from the reactants apart", "eV": {"r²SCAN+rVV10": -0.43, "CCSD(T) on a cluster": -0.46, "HSE06-D3(BJ)": -0.43, "optB88-vdW": -0.57, "rev-vdW-DF2": -0.34, "ωB97M-V": -0.48}, "agreement": "The slab's 5 methods with dispersion agree on the sign, and span 0.23 eV, or 53% of r²SCAN+rVV10's value."}, {"quantity": "reaction energy with the by-product in the gas, from the reactants apart", "eV": {"r²SCAN+rVV10": 0.02, "CCSD(T) on a cluster": 0.03, "HSE06-D3(BJ)": 0.0, "optB88-vdW": 0.02, "rev-vdW-DF2": 0.06, "ωB97M-V": 0.01}, "agreement": "The slab's 5 methods with dispersion span 0.06 eV."}, {"quantity": "desorption energy of the by-product, which includes the surface's relaxation afterwards, with no barrier searched for", "eV": {"r²SCAN+rVV10": 0.46, "CCSD(T) on a cluster": 0.5, "HSE06-D3(BJ)": 0.43, "optB88-vdW": 0.59, "rev-vdW-DF2": 0.4, "ωB97M-V": 0.49}, "agreement": "The slab's 5 methods with dispersion agree on the sign, and span 0.19 eV, or 41% of r²SCAN+rVV10's value."}], "states": [{"state": "the path's start", "is": "a minimum", "energy_eV": -0.23, "lengths_Å": {"Si137–O119": 3.87, "N151–Si83": 4.33, "O119–Si83": 1.61, "Si137–N151": 1.72}, "bonded_neighbours_Å": {"Si83": "O119 1.61, O87 1.62, O77 1.62, O59 1.62", "O119": "C123 1.42, Si83 1.61", "Si137": "N151 1.72, C142 1.87, C138 1.88, C146 1.88", "N151": "C150 1.44, C152 1.45, Si137 1.72"}, "bader_charges_e": {"Si83": 3.35, "O119": -1.43, "Si137": 3.02, "N151": -1.54, "sum over the atoms from the gas": 0.01}, "gap_eV": {"r²SCAN+rVV10": 3.86, "HSE06-D3(BJ)": 4.46}, "dipole_e_Å": 0.5}, {"state": "the saddle", "is": "a saddle", "energy_eV": 1.23, "lengths_Å": {"Si137–O119": 1.74, "N151–Si83": 1.81, "O119–Si83": 2.07, "Si137–N151": 2.5}, "angles_deg": {"Si83–O119–Si137": 115, "N151–Si137–O119": 65, "O119–Si83–N151": 74, "Si137–N151–Si83": 95}, "imaginary_wavenumber_per_cm": 68, "bonded_neighbours_Å": {"Si83": "O87 1.63, O59 1.67, O77 1.67, O119 2.07, N151 1.81", "O119": "C123 1.44, Si137 1.74, Si83 2.07", "Si137": "O119 1.74, C138 1.87, C142 1.87, C146 1.89", "N151": "C152 1.46, C150 1.46, Si83 1.81"}, "bader_charges_e": {"Si83": 3.3, "O119": -1.44, "Si137": 3.01, "N151": -1.44}, "gap_eV": {"r²SCAN+rVV10": 4.67, "HSE06-D3(BJ)": 5.18}, "dipole_e_Å": 0.7}, {"state": "the path's end", "is": "a minimum", "energy_eV": -0.43, "lengths_Å": {"Si137–O119": 1.65, "N151–Si83": 1.69, "O119–Si83": 5.13, "Si137–N151": 5.69}, "bonded_neighbours_Å": {"Si83": "O87 1.62, O59 1.62, O77 1.63, N151 1.69", "O119": "C123 1.42, Si137 1.65", "Si137": "O119 1.65, C138 1.86, C142 1.87, C146 1.87", "N151": "C150 1.45, C152 1.45, Si83 1.69"}, "bader_charges_e": {"Si83": 3.32, "O119": -1.42, "Si137": 3.05, "N151": -1.56}, "gap_eV": {"r²SCAN+rVV10": 4.49, "HSE06-D3(BJ)": 5.02}, "dipole_e_Å": 0.74}, {"state": "the surface after the step", "is": "a minimum", "lengths_Å": {"N151–Si83": 1.69}, "bonded_neighbours_Å": {"Si83": "O87 1.62, O59 1.63, O77 1.63, N151 1.69", "N151": "C152 1.45, C150 1.45, Si83 1.69"}, "bader_charges_e": {"Si83": 3.33, "N151": -1.57}, "gap_eV": {"r²SCAN+rVV10": 4.56, "HSE06-D3(BJ)": 5.17}, "band_edges_from_the_vacuum_eV": {"r²SCAN+rVV10": {"highest_filled": -5.04, "lowest_empty": -0.48}, "HSE06-D3(BJ)": {"highest_filled": -5.73, "lowest_empty": -0.56}}, "dipole_e_Å": 0.71}, {"state": "the leaving gas", "is": "a molecule of SiC₄H₁₂O", "lengths_Å": {"Si137–O119": 1.65}, "bonded_neighbours_Å": {"O119": "C123 1.41, Si137 1.65", "Si137": "O119 1.65, C146 1.86, C138 1.87, C142 1.87"}, "bader_charges_e": {"O119": -1.42, "Si137": 3.05}, "homo_lumo_gap_eV": {"r²SCAN+rVV10": 6.25, "HSE06-D3(BJ)": 6.68}}], "vibrations_at_its_top": {"method": "r²SCAN+rVV10, harmonic, with imaginary wavenumbers written as negative", "moving_atoms": "C6H18NOSi2", "zero_point_energy_less_the_reactants_eV": 0.14, "wavenumbers_per_cm": [3189, 3155, 3141, 3134, 3117, 3115, 3111, 3102, 3097, 3086, 3085, 3064, 3036, 3034, 3022, 3010, 3003, 2988, 1518, 1514, 1496, 1488, 1484, 1474, 1472, 1462, 1458, 1454, 1449, 1448, 1444, 1440, 1423, 1277, 1268, 1265, 1261, 1217, 1202, 1171, 1161, 1104, 1060, 1033, 949, 866, 859, 846, 785, 762, 715, 700, 687, 681, 670, 654, 597, 533, 488, 424, 400, 366, 344, 321, 303, 288, 282, 273, 258, 251, 239, 226, 222, 216, 202, 194, 188, 166, 152, 123, 101, 90, 62, -31]}, "positions_Å": {"the saddle": "O59 9.27 7.94 12.09; O77 8.03 10.05 12.21; Si83 9.19 9.26 13.12; O87 10.61 10.04 12.92; O119 9.89 7.96 14.57; C123 9.45 6.59 14.63; H127 8.65 6.46 13.90; H131 10.28 5.93 14.42; H135 9.05 6.36 15.62; Si137 10.26 8.69 16.10; C138 11.16 10.32 16.13; H139 10.50 11.12 16.47; H140 12.00 10.25 16.83; H141 11.55 10.60 15.15; C142 8.94 8.61 17.43; H143 8.40 9.55 17.54; H144 9.43 8.39 18.38; H145 8.20 7.82 17.27; C146 11.55 7.45 16.70; H147 12.39 7.38 16.01; H148 11.17 6.43 16.84; H149 11.94 7.78 17.67; C150 7.27 9.38 15.00; N151 8.60 9.92 14.69; C152 8.55 11.38 14.75; H153 7.29 8.29 15.01; H154 6.52 9.69 14.26; H155 6.93 9.73 15.97; H156 9.51 11.79 14.46; H157 8.32 11.69 15.78; H158 7.79 11.80 14.10", "the surface after the step": "O59 9.11 7.86 11.82; O77 7.72 9.94 12.38; Si83 9.00 9.08 12.89; O87 10.31 10.04 12.84; C150 8.02 7.49 14.91; N151 8.90 8.56 14.49; C152 9.39 9.34 15.60; H153 7.68 6.90 14.06; H154 7.14 7.87 15.44; H155 8.55 6.80 15.58; H156 10.05 10.14 15.25; H157 9.95 8.71 16.30; H158 8.56 9.81 16.17"}}, {"sort": "scission of its Si–NMe₂ bond", "equation": "SiMe₃(NMe₂) → SiMe₃* + NMe₂*, opening one of the face's Si–O bonds", "outcome": "The path that DFT followed, whose products are given, has its saddle 0.11 eV higher in r²SCAN+rVV10. Another proposed top converged to a lower conformer of that saddle, at the same site or an equivalent one. It wasn't followed down, and is given as an approximate top. The product has a lower form, which a learned potential found and DFT relaxed, and the way to it wasn't calculated. The reaction energy is that form's.", "doubts": ["Some of these results are doubtful; see the notes after them."], "values": [{"quantity": "barrier, from the bound molecule to the approximate top", "eV": {"r²SCAN+rVV10": 2.94, "HSE06-D3(BJ)": 3.19, "optB88-vdW": 3.05, "rev-vdW-DF2": 3.11, "ωB97M-V": 2.84}, "agreement": "The slab's 5 methods with dispersion span 0.35 eV, or 12% of r²SCAN+rVV10's value."}, {"quantity": "energy of the approximate top, from the reactants apart", "eV": {"r²SCAN+rVV10": 2.46, "HSE06-D3(BJ)": 2.7, "optB88-vdW": 2.41, "rev-vdW-DF2": 2.73, "ωB97M-V": 2.29}, "agreement": "The slab's 5 methods with dispersion agree on the sign, and span 0.44 eV, or 18% of r²SCAN+rVV10's value."}, {"quantity": "reaction energy with all the products on the surface, from the reactants apart", "eV": {"r²SCAN+rVV10": 1.83, "HSE06-D3(BJ)": 2.06, "optB88-vdW": 1.85, "rev-vdW-DF2": 2.2, "ωB97M-V": 1.65}, "agreement": "The slab's 5 methods with dispersion agree on the sign, and span 0.55 eV, or 30% of r²SCAN+rVV10's value."}], "states": [{"state": "the approximate top", "lengths_Å": {"Si137–O85": 1.75, "N151–Si81": 1.8, "Si137–N151": 2.34, "O85–Si81": 2.8}, "bonded_neighbours_Å": {"Si81": "O117 1.61, O78 1.61, O57 1.63, N151 1.80", "O85": "Si61 1.60, Si137 1.75", "Si137": "O85 1.75, C138 1.86, C142 1.90, C146 1.93, N151 2.34", "N151": "C150 1.48, C152 1.49, Si81 1.80, Si137 2.34"}, "bader_charges_e": {"Si81": 3.31, "O85": -1.68, "Si137": 3.0, "N151": -1.48}, "gap_eV": {"r²SCAN+rVV10": 4.97, "HSE06-D3(BJ)": 5.36}, "dipole_e_Å": 0.84}, {"state": "the settled product", "bonded_neighbours_Å": {"Si81": "O78 1.62, O57 1.63, O117 1.63, N151 1.72", "O85": "Si61 1.62, Si137 1.68", "Si137": "O85 1.68, C138 1.87, C146 1.87, C142 1.87", "N151": "C150 1.46, C152 1.47, Si81 1.72"}, "bader_charges_e": {"Si81": 3.31, "O85": -1.68, "Si137": 3.04, "N151": -1.51}, "gap_eV": {"r²SCAN+rVV10": 4.46, "HSE06-D3(BJ)": 4.94}, "dipole_e_Å": 0.91}], "notes_on_the_results": {"doubts": ["Its saddle is DFT's version of a proposed path's top, and wasn't joined to the reactants and the product, so a higher one may lie on the way."]}}], "other_sorts_that_were_searched": [{"sort": "a reaction in which the face's O–C bond parts", "equation": "SiMe₃(NMe₂) → SiC₃H₉* + C₂H₆N(CH₃)*, with what it took from the face in brackets", "outcome": "A proposed pose had this reaction, but DFT found no way to it from the gas."}], "rates": {"about": "Rates are by transition-state theory, from each named method's energies on r²SCAN+rVV10's structures, with a value for each temperature. The spread is the range of the methods' logarithms. rev-vdW-DF2 and optB88-vdW are close kin, so their agreement shows little. Gases are ideal, with their translation, rigid rotation, symmetry number and spin. Calculated vibrations are r²SCAN+rVV10's harmonic ones, of the whole molecule and of the surface's light atoms that it engages. A small imaginary one counts as real, and any under 50 cm⁻¹ is raised to that. Estimated vibrations come from a rule of ours, which turns a gas's rigid motions into soft vibrations and is fitted to calculated ones, so their prefactors are only typical ones. On 919 calculated states, most of them outside that fit, it misses the free energy's thermal part by 12% on average (about 13-fold in a rate at 280 °C), and by far more with bulky ligands, so it's shifted to match a like calculated state where there is one. Every site is taken to cover 0.2 nm², to match the calculated one, to ignore its neighbours and to trap each molecule that strikes it while it's empty. Desorption follows from that by detailed balance. “At once” marks a constant over kT/h, about 10¹³ s⁻¹, where this theory fails and no spread is given. A reaction's rate is how fast an unreacted site is converted for good, if that were its only reaction. A product can fall back until its by-product leaves, or until a further step uses it up, which is assumed to take a second. Only the time that a site spends unreacted is counted, so a rate can exceed that step's. The rate includes the wait for a molecule, so it can't exceed the collisions, and methods that all reach that limit may still differ on the barrier. Tunnelling, other conformers and a weakly bound molecule's free gliding are left out, so the spread isn't the whole error. These are single steps on an ideal face, and not rates of growth.", "celsius": [150, 250, 350, 450], "gas_pressure_Pa": 10, "log10_collisions_with_a_site_per_second": [4.4, 4.3, 4.3, 4.3], "the_whole_molecule": {"vibrations": "calculated", "entropy_of_adsorption_J_per_mol_K_at_250_C_and_1_bar": -181, "desorption": {"log10_rate_constant_per_second": {"r²SCAN+rVV10": ["at once", "at once", "at once", "at once"], "rev-vdW-DF2": ["at once", "at once", "at once", "at once"], "optB88-vdW": [11.3, 12.5, "at once", "at once"], "HSE06-D3(BJ)": ["at once", "at once", "at once", "at once"], "ωB97M-V": [12.4, "at once", "at once", "at once"]}}, "log10_share_of_sites_taken_if_it_did_not_react": {"r²SCAN+rVV10": [-8.8, -9.7, -10.3, -10.7], "rev-vdW-DF2": [-10.0, -10.7, -11.1, -11.4], "optB88-vdW": [-6.9, -8.2, -9.0, -9.6], "HSE06-D3(BJ)": [-8.7, -9.6, -10.2, -10.6], "ωB97M-V": [-8.0, -9.1, -9.8, -10.2], "spread": [3.1, 2.5, 2.1, 1.8]}}, "reactions": [{"equation": "OMe* + SiMe₃(NMe₂) → NMe₂* + SiMe₃(OMe)", "vibrations": "calculated", "over_its_transition_state_from_the_bound_molecule": {"log10_prefactor_per_second_at_250_C": 8.8, "arrhenius_activation_energy_eV_at_250_C": {"r²SCAN+rVV10": 1.76, "rev-vdW-DF2": 1.88, "optB88-vdW": 1.87, "HSE06-D3(BJ)": 1.95, "ωB97M-V": 1.68}, "log10_rate_constant_per_second": {"r²SCAN+rVV10": [-12.2, -8.2, -5.4, -3.5], "rev-vdW-DF2": [-13.7, -9.4, -6.5, -4.4], "optB88-vdW": [-13.5, -9.2, -6.3, -4.3], "HSE06-D3(BJ)": [-14.5, -10.1, -7.0, -4.9], "ωB97M-V": [-11.2, -7.4, -4.8, -2.9], "spread": [3.3, 2.7, 2.2, 2.0]}}, "log10_reverse_rate_constant_per_second": {"r²SCAN+rVV10": [-12.0, -8.1, -5.5, -3.5], "rev-vdW-DF2": [-13.6, -9.4, -6.6, -4.5], "optB88-vdW": [-13.0, -8.9, -6.1, -4.1], "HSE06-D3(BJ)": [-14.2, -9.9, -6.9, -4.8], "ωB97M-V": [-10.9, -7.2, -4.7, -2.9], "spread": [3.3, 2.7, 2.2, 1.9]}, "desorption_of_its_by_product": {"log10_rate_constant_per_second": {"r²SCAN+rVV10": ["at once", "at once", "at once", "at once"], "rev-vdW-DF2": ["at once", "at once", "at once", "at once"], "optB88-vdW": [11.8, 12.9, "at once", "at once"], "HSE06-D3(BJ)": ["at once", "at once", "at once", "at once"], "ωB97M-V": [12.9, "at once", "at once", "at once"]}}, "log10_chance_that_a_colliding_molecule_reacts_before_it_leaves": {"r²SCAN+rVV10": [-25.3, -22.2, -20.0, -18.4], "rev-vdW-DF2": [-28.1, -24.4, -21.9, -20.0], "optB88-vdW": [-24.8, -21.7, -19.6, -18.1], "HSE06-D3(BJ)": [-27.6, -24.0, -21.5, -19.7], "ωB97M-V": [-23.6, -20.8, -18.9, -17.4], "spread": [4.5, 3.6, 3.0, 2.6]}, "log10_rate_per_site_per_second_if_it_were_the_only_reaction": {"r²SCAN+rVV10": [-20.9, -17.8, -15.7, -14.2], "rev-vdW-DF2": [-23.7, -20.1, -17.6, -15.8], "optB88-vdW": [-20.4, -17.4, -15.3, -13.8], "HSE06-D3(BJ)": [-23.2, -19.7, -17.3, -15.5], "ωB97M-V": [-19.2, -16.5, -14.6, -13.2], "spread": [4.5, 3.6, 3.0, 2.6]}}, {"equation": "SiMe₃(NMe₂) → SiMe₃* + NMe₂*, opening one of the face's Si–O bonds", "note": "An approximate top stands in for its transition state, so its rate is rough. By r²SCAN+rVV10 at 150 °C its product mostly falls back, so its rate rests on the assumed further step, and would be higher if that is quicker.", "vibrations": "calculated and estimated", "over_its_transition_state_from_the_bound_molecule": {"log10_prefactor_per_second_at_250_C": 8.4, "log10_rate_constant_per_second": {"r²SCAN+rVV10": [-27.2, -20.4, -15.8, -12.4], "rev-vdW-DF2": [-29.2, -22.0, -17.1, -13.6], "optB88-vdW": [-28.5, -21.4, -16.6, -13.2], "HSE06-D3(BJ)": [-30.1, -22.7, -17.7, -14.1], "ωB97M-V": [-25.9, -19.4, -14.9, -11.7], "spread": [4.2, 3.3, 2.8, 2.4]}}, "log10_rate_per_site_per_second_if_it_were_the_only_reaction": {"r²SCAN+rVV10": [-40.5, -36.2, -33.2, -31.1], "rev-vdW-DF2": [-44.9, -39.8, -36.2, -33.6], "optB88-vdW": [-40.8, -36.4, -33.4, -31.2], "HSE06-D3(BJ)": [-43.3, -38.4, -35.1, -32.7], "ωB97M-V": [-38.4, -34.5, -31.8, -29.8], "spread": [6.5, 5.3, 4.4, 3.8]}}]}, "notes_on_the_results": {"doubts": ["The search for poses also met a reacted state (SiMe₃(NMe₂) → SiC₃H₉* + C₂H₆N(CH₃)*, with what it took from the face in brackets) at about -1.6 eV in r²SCAN+rVV10, below the bound molecule and every product on the surface that is given. No path to it is given, so the molecule may be held more firmly than these values and rates suggest."]}, "run_times": ["placing of the adsorbate's starts, by geometry alone: 5 s on 4 vCPUs (AMD EPYC).", "relaxations with a learned potential, and not DFT, 2 runs (158 atoms): 1 to 51 s each on one shared H100.", "anneals by molecular dynamics, and relaxations with a learned potential, and not DFT, 4 runs (140 to 158 atoms): 33 to 78 s each on one shared H100.", "search for poses with the learned potential PET-MAD-S 1.6.0 and D3 (158 atoms): 1,919 s on 16 vCPUs (AMD EPYC).", "r²SCAN+rVV10 relaxation, with the learned potential PET-MAD choosing the steps, 17 runs (136 to 158 atoms): 40 to 533 s each on 16 vCPUs (AMD EPYC, Intel Xeon).", "r²SCAN+rVV10 single point, with a search for lower electronic states, 19 runs (136 to 158 atoms): 51 to 327 s each on 16 vCPUs (AMD EPYC, Intel Xeon).", "r²SCAN+rVV10 relaxation of a molecule in the DFT code, with the learned potential PET-MAD choosing the steps, 2 runs (18 to 22 atoms): 31 to 37 s each on 8 vCPUs (AMD EPYC).", "r²SCAN+rVV10 single point of a molecule in the DFT code, with a search for lower electronic states, 2 runs (18 to 22 atoms): 38 to 190 s each on 8 vCPUs (AMD EPYC, Intel Xeon).", "search for the step's paths with the learned potential PET-MAD and D3(BJ), 2 runs (158 atoms): 4,590 to 7,140 s each on 16 vCPUs (AMD EPYC).", "first guesses at the step's saddles with the learned potential PET-MAD and D3(BJ), 2 runs (158 atoms): 608 to 712 s each on 16 vCPUs (Intel Xeon).", "searches for saddles and their ends with a learned potential, and not DFT, 6 runs (158 atoms): 20 to 429 s each on one shared H100.", "turning groups about their bonds, with no energies, 2 runs: 6 s each on 4 vCPUs (AMD EPYC).", "checks of the proposed structures with the learned potential PET-MAD and D3(BJ), 2 runs (158 atoms): 358 to 400 s each on 8 vCPUs (AMD EPYC).", "r²SCAN+rVV10 search for saddles and their ends in the DFT code, with the learned potential PET-MAD choosing the steps, 3 runs (158 atoms): 1,258 to 3,177 s each on 32 vCPUs (AMD EPYC, Intel Xeon).", "rev-vdW-DF2 single point of a molecule in the DFT code, with a search for lower electronic states, 2 runs (18 to 22 atoms): 22 to 25 s each on 8 vCPUs (AMD EPYC).", "optB88-vdW single point of a molecule in the DFT code, with a search for lower electronic states, 2 runs (18 to 22 atoms): 22 to 24 s each on 8 vCPUs (AMD EPYC).", "HSE06-D3(BJ) single point of a molecule in the DFT code, with a search for lower electronic states (22 atoms): 11 s on one H200.", "ωB97M-V single point of a molecule in the DFT code, with a search for lower electronic states (22 atoms): 17 s on one H200.", "HSE06-D3(BJ) single point of a molecule in the DFT code, with a search for lower electronic states (18 atoms): 201 s on 8 vCPUs (Intel Xeon).", "ωB97M-V single point of a molecule in the DFT code, with a search for lower electronic states (18 atoms): 72 s on 8 vCPUs (AMD EPYC).", "rev-vdW-DF2 single point, with a search for lower electronic states, 5 runs (136 to 158 atoms): 59 to 178 s each on 16 vCPUs (AMD EPYC, Intel Xeon).", "optB88-vdW single point, with a search for lower electronic states, 5 runs (136 to 158 atoms): 42 to 158 s each on 16 vCPUs (AMD EPYC, Intel Xeon).", "HSE06-D3(BJ) single point, with a search for lower electronic states, 5 runs (136 to 158 atoms): 189 to 626 s each on 16 vCPUs (AMD EPYC, Intel Xeon).", "ωB97M-V single point, with a search for lower electronic states, 5 runs (136 to 158 atoms): 488 to 1,939 s each on 16 vCPUs (AMD EPYC, Intel Xeon).", "rev-vdW-DF2 single points on 4 structures in the DFT code, with a search for lower electronic states (158 atoms): 214 s on 16 vCPUs (AMD EPYC).", "optB88-vdW single points on 4 structures in the DFT code, with a search for lower electronic states (158 atoms): 214 s on 16 vCPUs (AMD EPYC).", "HSE06-D3(BJ) single points on 4 structures in the DFT code, with a search for lower electronic states (158 atoms): 2,414 s on 16 vCPUs (Intel Xeon).", "ωB97M-V single points on 4 structures in the DFT code, with a search for lower electronic states (158 atoms): 2,741 s on 16 vCPUs (AMD EPYC).", "rev-vdW-DF2 single points on 3 structures in the DFT code, with a search for lower electronic states (158 atoms): 166 s on 16 vCPUs (AMD EPYC).", "optB88-vdW single points on 3 structures in the DFT code, with a search for lower electronic states (158 atoms): 196 s on 16 vCPUs (AMD EPYC).", "HSE06-D3(BJ) single points on 3 structures in the DFT code, with a search for lower electronic states (158 atoms): 1,780 s on 16 vCPUs (AMD EPYC).", "ωB97M-V single points on 3 structures in the DFT code, with a search for lower electronic states (158 atoms): 2,297 s on 16 vCPUs (AMD EPYC).", "r²SCAN+rVV10 force constants by finite differences in the DFT code, 11 runs (136 to 158 atoms): 157 to 3,757 s each on 16 vCPUs (AMD EPYC, Intel Xeon).", "r²SCAN+rVV10 force constants by finite differences in the DFT code, 2 runs (18 to 22 atoms): 930 to 1,937 s each on 8 vCPUs (AMD EPYC, Intel Xeon).", "single points of a molecule or a capped cluster in HSE06-D3(BJ), ωB97M-V, r²SCAN+rVV10, in a triple-zeta basis, in the DFT code, 7 runs (12 to 34 atoms): 6 to 157 s each on 8 vCPUs (AMD EPYC, Intel Xeon).", "CCSD(T) of a molecule or a capped cluster in a triple-zeta basis, with MP2 in a quadruple-zeta one, in the DFT code, 4 runs (12 to 22 atoms): 28 to 114 s each on 16 vCPUs (AMD EPYC, Intel Xeon).", "CCSD(T) of a molecule or a capped cluster in a triple-zeta basis, with MP2 in a quadruple-zeta one, in the DFT code, 3 runs (34 atoms): 363 to 1,320 s each on 32 vCPUs (Intel Xeon)."]}